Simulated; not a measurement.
{"formula": "Fe3O2F4", "space_group": "P1", "property": "electric field gradients and quadrupole couplings", "method": {"name": "r²SCAN+U (U = 2.5 eV on Fe)", "program": "dft", "known_error": "In our tests on 74 crystals, none a known magnet or with a U, 83 quadrupole couplings lay typically 10% from the measured ones, but small ones can be far off, and in four salts with nearly degenerate d orbitals Fe's Mössbauer splittings were mostly 1.6 to 3 times too large."}, "notes": ["The gradients are for atoms at rest. Vzz is the tensor's principal value of largest size. A coupling is the size of eQVzz/h, for the isotope's tabulated quadrupole moment Q (Stone, IAEA, INDC(NDS)-0833, 2021). A site's number counts its element's sites in the structure's order.", "The gradients are those of the magnetic state, whose order, uneven filling of the orbitals or slight distortion can give a site a gradient or an asymmetry that the structure's symmetry forbids. Where it makes a site's atoms differ, the largest is given. An NQR line leaves out the hyperfine field of that order, which would split it.", "The remaining notes are on the crystal's structure and ground state.", "In our tests on five chlorides and bromides, the gap in r²SCAN with a U was up to 1.5 eV too narrow. We have tested no fluoride, whose gap may be several eV too narrow.", "r²SCAN+U can choose the wrong magnetic order, or give one to a crystal that really has none."], "caution": "Some of these results are doubtful; see the notes after them.", "structure": {"cell": {"a": 5.638, "b": 5.626, "c": 7.243, "alpha": 72.81, "beta": 72.43, "gamma": 73.74}, "sites": [["Fe", "1a", 0, 0, 0], ["Fe", "1a", 0.0183, 0.0233, 0.4965], ["Fe", "1a", 0.341, 0.3387, 0.6592], ["Fe", "1a", 0.3784, 0.3148, 0.1621], ["Fe", "1a", 0.6582, 0.6559, 0.8054], ["Fe", "1a", 0.6929, 0.7106, 0.3315], ["O", "1a", 0.2404, 0.2366, 0.4588], ["O", "1a", 0.4398, 0.436, 0.8647], ["O", "1a", 0.641, 0.0308, 0.1618], ["O", "1a", 0.7904, 0.7865, 0.5284], ["F", "1a", 0.047, 0.6166, 0.1655], ["F", "1a", 0.1157, 0.1008, 0.1957], ["F", "1a", 0.3227, 0.7222, 0.4798], ["F", "1a", 0.3793, 0.959, 0.8396], ["F", "1a", 0.5843, 0.5753, 0.1263], ["F", "1a", 0.7239, 0.3244, 0.4756], ["F", "1a", 0.909, 0.9007, 0.7909], ["F", "1a", 0.9615, 0.3799, 0.8373]], "relaxed_in": "r²SCAN+U (U = 2.5 eV on Fe)", "starting_structure": "a calculated one from the Materials Project"}, "values": {"sites": {"Fe1": {"Vzz_1e21_V_per_m2": 19.0, "asymmetry": 0.38}, "Fe2": {"Vzz_1e21_V_per_m2": -13.4, "asymmetry": 0.17}, "Fe3": {"Vzz_1e21_V_per_m2": 10.9, "asymmetry": 0.26}, "Fe4": {"Vzz_1e21_V_per_m2": 9.56, "asymmetry": 0.15}, "Fe5": {"Vzz_1e21_V_per_m2": -9.02, "asymmetry": 0.41}, "Fe6": {"Vzz_1e21_V_per_m2": 6.91, "asymmetry": 0.85}, "O1": {"Vzz_1e21_V_per_m2": -4.67, "asymmetry": 0.19, "Vzz_axis": "at 90° to its shortest bond (to Fe)", "isotope": "17O", "quadrupole_coupling_size_MHz": 2.89, "highest_NQR_line_MHz": 0.861}, "O2": {"Vzz_1e21_V_per_m2": -4.8, "asymmetry": 0.24, "Vzz_axis": "at 90° to its shortest bond (to Fe)", "isotope": "17O", "quadrupole_coupling_size_MHz": 2.97, "highest_NQR_line_MHz": 0.882}, "O3": {"Vzz_1e21_V_per_m2": -4.74, "asymmetry": 0.79, "Vzz_axis": "at 86° to its shortest bond (to Fe)", "isotope": "17O", "quadrupole_coupling_size_MHz": 2.93, "highest_NQR_line_MHz": 0.803}, "O4": {"Vzz_1e21_V_per_m2": -5.0, "asymmetry": 0.07, "Vzz_axis": "at 89° to its shortest bond (to Fe)", "isotope": "17O", "quadrupole_coupling_size_MHz": 3.1, "highest_NQR_line_MHz": 0.928}, "F1": {"Vzz_1e21_V_per_m2": -7.32, "asymmetry": 0.97}, "F2": {"Vzz_1e21_V_per_m2": -7.94, "asymmetry": 0.41}, "F3": {"Vzz_1e21_V_per_m2": -7.42, "asymmetry": 0.95}, "F4": {"Vzz_1e21_V_per_m2": 7.33, "asymmetry": 0.85}, "F5": {"Vzz_1e21_V_per_m2": -8.14, "asymmetry": 0.5}, "F6": {"Vzz_1e21_V_per_m2": 7.36, "asymmetry": 0.98}, "F7": {"Vzz_1e21_V_per_m2": -7.04, "asymmetry": 0.38}, "F8": {"Vzz_1e21_V_per_m2": 7.36, "asymmetry": 0.83}}}, "ground_state": {"method": "r²SCAN+U", "program": "dft", "energy_above_hull_meV_per_atom": 54, "magnetic_order": "ferrimagnetic"}, "notes_on_the_results": {"notes": ["By Löwdin's projections, O2's p orbital along the axis of Vzz holds 1.80 electrons, and the two across it 1.70 each on average; O3's p orbital along the axis of Vzz holds 1.80 electrons, and the two across it 1.69 each on average; O4's p orbital along the axis of Vzz holds 1.80 electrons, and the two across it 1.70 each on average. These counts move charge from anions to cations, so they compare only between sites with like neighbours, and to about 0.03 electron. In our tests an imbalance of under 0.2 electron followed the gradient poorly.", "Where the asymmetry is near 1, Vzz's sign and axis say little.", "The remaining notes are on the crystal's structure and ground state.", "Another structure of this formula, one from the Materials Project in space group C2, lies 18 meV per atom below the crystal.", "The electrons with a U may settle in several states, and this is the lowest that a search found in this cell."]}, "run_times": {"this_property": ["r²SCAN+U single point with electric field gradients (18 atoms, 196 k-points, spin-polarised): 90 s on 16 vCPUs (AMD EPYC).", "r²SCAN+U single point (18 atoms, 196 k-points, spin-polarised): 3.2 min on 16 vCPUs (Intel Xeon).", "Together these used 76 vCPU-minutes."]}}